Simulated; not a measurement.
{"formula": "Li2Bi(CO3)(PO4)", "space_group": "P2_1", "property": "refractive index and optical absorption", "method": {"name": "r²SCAN by independent particles, moved to HSE06's gap, without excitons, local fields, phonons or spin–orbit coupling", "program": "dft", "known_error": "In our tests on 54 crystals with direct gaps over 1.2 eV, it missed the refractive index measured below the gap by 3% on average, while Abbe numbers were about a quarter too high, and absorption near the edge was often only half the measured."}, "notes": ["Local fields, which are strong in a molecule or a molecular ion, would lower the index most along its bonds, and can halve the birefringence, though they hardly changed a carbonate's. If p, d or f levels of Bi form a band edge, spin–orbit coupling mixes them, which can brighten a weak or forbidden transition, though not one that parity forbids.", "The onsets share the error of HSE06's gap. In our tests on 56 compounds of Tl, Pb or Bi, HSE06 without spin–orbit coupling missed the measured gap by 0.5 eV on average, and was usually too wide.", "Coordinates of k are in the reciprocal axes of the conventional cell.", "The remaining notes are on the crystal's structure and ground state.", "With spin–orbit coupling a gap in r²SCAN is usually too narrow, so it needn't be nearer the real one than the gap without."], "caution": "Some of these results are doubtful; see the notes after them.", "values": {"refractive_index_at_long_wavelengths": 1.77, "electronic_permittivity": 3.12, "refractive_index_at_589_nm": 1.8, "refractive_index_at_589_nm_by_polarisation": {"nearly perpendicular to the bc plane": 1.76, "along b": 1.77, "at 9° from c": 1.86}, "birefringence_at_long_wavelengths": 0.096, "birefringence_at_589_nm": 0.104, "abbe_number": 34, "onset_of_direct_absorption_at_1_per_μm_eV": 5.38, "onset_above_band_gap_eV": 0.14, "onset_of_direct_absorption_at_10_per_μm_eV": 5.38, "direct_absorption_at_589_nm_per_μm": 0, "efficiency_of_an_ideal_solar_cell_0.5_μm_thick_by_direct_absorption_percent": 0.0}, "structure": {"cell": {"a": 4.817, "b": 6.874, "c": 9.112, "beta": 99.96}, "sites": [["Li", "2a", 0.1384, 0, 0.07], ["Li", "2a", 0.3186, 0.7825, 0.7727], ["Bi", "2a", 0.225, 0.6431, 0.3436], ["C", "2a", 0.4039, 0.6084, 0.0516], ["P", "2a", 0.2279, 0.152, 0.3842], ["O", "2a", 0.0754, 0.3233, 0.296], ["O", "2a", 0.1527, 0.6761, 0.062], ["O", "2a", 0.1409, 0.9693, 0.2892], ["O", "2a", 0.162, 0.1355, 0.5427], ["O", "2a", 0.4415, 0.0446, 0.8287], ["O", "2a", 0.45, 0.6864, 0.5951], ["O", "2a", 0.4882, 0.6067, 0.9278]], "relaxed_in": "r²SCAN", "starting_structure": "a calculated one from the Alexandria database"}, "ground_state": {"method": "r²SCAN", "program": "dft", "energy_above_hull_meV_per_atom": 41, "magnetic_order": "none"}, "notes_on_the_results": {"notes": ["Every transition is moved up by 0.86 eV, which makes the least direct gap 5.38 eV, as in HSE06. The band gap in HSE06 is 5.24 eV, and without phonons nothing is absorbed between the two.", "The transition across r²SCAN's least direct gap, at a point near k = (0.44, 0.47, 0.28), is weak: its Kane energy 2|p|²/m is 0.87 eV, as a mean over polarisations. Several states lie at each end, and the Kane energy is summed over those at one end. The first transition at that point whose mean Kane energy is 1 eV or more lies 0.70 eV higher. But absorption is strong just above that gap, so the transition across the least direct gap doesn't describe the edge.", "Up to 12 eV, the mean ε₂, smoothed by 0.1 eV, has peaks of 2.7 at 6.1 eV, 3.8 at 7.3 eV, 3.3 at 8.3 eV and 3.9 at 9.1 eV.", "Spin–orbit coupling, which is left out, narrows the least direct gap by 1.02 eV, and may move the onsets by as much.", "The remaining notes are on the crystal's structure and ground state.", "Learned potentials relaxed some other structures of this formula and put them higher, and DFT didn't calculate them, so one may still be lower.", "Without spin–orbit coupling, a wide gap in r²SCAN of an oxide of Bi is typically within about 10% of the measured edge of absorption."]}, "run_times": {"this_property": ["HSE06 single point with band energies (24 atoms, 16 k-points, bands at 6 k-points): 35 s on 16 vCPUs (Intel Xeon).", "r²SCAN single point with independent-particle optics (24 atoms, 60 k-points, 30-point k-mesh for the optics, 139 bands, k·p interpolation between the k-points): 2.0 min on 4 vCPUs (Intel Xeon).", "r²SCAN single point with independent-particle optics (24 atoms, 60 k-points, 1 k-point for the optics, 44 empty bands): 87 s on 4 vCPUs (Intel Xeon).", "Together these used 23 vCPU-minutes."]}}